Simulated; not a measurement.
{"formula": "Bi3InTe6", "space_group": "Cmc2_1", "property": "refractive index and optical absorption", "method": {"name": "r²SCAN+rVV10 by independent particles, moved to HSE06's gap, without excitons, local fields, phonons or spin–orbit coupling", "program": "dft", "known_error": "In our test on PbTe, whose gap spin–orbit coupling nearly closes, this method falsely made it a solar cell of 28% efficiency."}, "notes": ["If p, d or f levels of Bi and Te form a band edge, spin–orbit coupling mixes them, which can shrink the spread between polarisations.", "The onsets share the error of HSE06's gap. In our tests on 56 compounds of Tl, Pb or Bi, HSE06 without spin–orbit coupling missed the measured gap by 0.5 eV on average, and was usually too wide.", "Coordinates of k are in the reciprocal axes of the conventional cell.", "The remaining notes are on the crystal's structure and ground state.", "The ground state's band edges weren't searched for again with spin–orbit coupling, so its gap with that may be too wide. The ground state's two gaps alone don't show whether spin–orbit coupling has inverted the bands.", "Without spin–orbit coupling, the gap in r²SCAN+rVV10 of a compound of Pb, Bi or Po can be far wider than the real one, as it is in PbTe and Bi₂Te₃.", "With spin–orbit coupling a gap in r²SCAN+rVV10 is usually too narrow, unless the bands are inverted, so it needn't be nearer the real one than the gap without."], "caution": "Some of these results are doubtful; see the notes after them.", "values": {"refractive_index_at_long_wavelengths": 4.55, "electronic_permittivity": 20.7, "refractive_index_at_589_nm": 5.18, "refractive_index_at_589_nm_by_polarisation": {"along a": 4.96, "along b": 5.19, "along c": 5.41}, "birefringence_at_long_wavelengths": 0.43, "birefringence_at_589_nm": 0.448, "abbe_number": null, "onset_of_direct_absorption_at_1_per_μm_eV": 0.94, "onset_above_band_gap_eV": 0.23, "onset_of_direct_absorption_at_10_per_μm_eV": 1.31, "direct_absorption_at_589_nm_per_μm": 66, "efficiency_of_an_ideal_solar_cell_0.5_μm_thick_by_direct_absorption_percent": 20.1}, "structure": {"cell": {"a": 12.346, "b": 15.426, "c": 7.385}, "sites": [["Bi", "4a", 0, 0.0856, 0], ["Bi", "8b", 0.1822, 0.392, 0.1138], ["In", "4a", 0, 0.3046, 0.665], ["Te", "4a", 0, 0.2741, 0.2973], ["Te", "4a", 0, 0.4648, 0.8462], ["Te", "8b", 0.168, 0.0369, 0.3038], ["Te", "8b", 0.1715, 0.2255, 0.8574]], "relaxed_in": "r²SCAN+rVV10", "starting_structure": "a calculated one from the Alexandria database"}, "ground_state": {"method": "r²SCAN+rVV10", "program": "dft", "energy_above_hull_meV_per_atom": 111, "magnetic_order": "none"}, "notes_on_the_results": {"notes": ["Spin–orbit coupling takes much of HSE06's gap, so this spectrum, which lacks it, may be far from the real one.", "Every transition is moved up by 0.19 eV, which makes the least direct gap 0.89 eV, as in HSE06. The band gap in HSE06 is 0.71 eV, and without phonons nothing is absorbed between the two.", "The transition across r²SCAN+rVV10's least direct gap, at the zone-boundary point k = (0, 1, 0), is allowed: its Kane energy 2|p|²/m is 1.23 eV, as a mean over polarisations (3.7 along a, 0.00 along b and 0.00 along c). That is summed over the 2 transitions within about 0.03 eV of the lowest.", "Some polarisation reaches 1 per μm at 0.91 eV, and at 1.15 eV all of them do, a spread of 0.24 eV. By axis, it is first reached at 0.91 eV along a, 1.15 eV along b and 1.14 eV along c.", "Up to 8 eV, the mean ε₂, smoothed by 0.1 eV, has a peak of 32 at 2.2 eV.", "Light of 589 nm lies above the direct gap, so the index there is the real part of a complex one, which we haven't tested and which can change fast with the wavelength. The mean index doesn't rise from 656 nm to 486, where it is 5.50 and 3.82, so it has no Abbe number.", "Sunlight (AM1.5G) offers 60.2 mA/cm² above the band gap of 0.71 eV, of which a film 500 nm thick on a mirror, with no reflection at its front, absorbs 51.0 by direct transitions. With only the radiative loss of a perfect absorber with that gap, a film's efficiency would be 20.1%.", "Spin–orbit coupling, which is left out, narrows the least direct gap by 0.51 eV, and may move the onsets by as much. A solar cell's efficiency could be far from this one.", "Spin–orbit coupling may invert these bands, which would make this spectrum's edge false."]}, "run_times": {"this_property": ["HSE06 single point with band energies (20 atoms, 16 k-points, bands at 3 k-points): 63 s on 32 vCPUs (AMD EPYC).", "r²SCAN+rVV10 single point with independent-particle optics (20 atoms, 54 k-points, 274 bands, k·p interpolation between the k-points): 95 s on 16 vCPUs (AMD EPYC).", "r²SCAN+rVV10 single point with independent-particle optics (20 atoms, 54 k-points, 1 k-point for the optics, 34 empty bands): 55 s on 16 vCPUs (AMD EPYC).", "Together these used 74 vCPU-minutes."]}}